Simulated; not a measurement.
{"formula": "ScHfAs2", "space_group": "R-3m", "property": "electric field gradients and quadrupole couplings", "method": {"name": "r²SCAN", "program": "dft", "known_error": "In our tests on 74 crystals, 83 quadrupole couplings of various elements lay typically 10% from the measured ones, and within 25% four times in five, though small ones can be far off."}, "notes": ["The gradients are for atoms at rest. Vzz is the tensor's principal value of largest size. A coupling is the size of eQVzz/h, for the isotope's tabulated quadrupole moment Q (Stone, IAEA, INDC(NDS)-0833, 2021).", "Spin–orbit coupling is left out, which can move the gradients at and beside Hf. In our tests it moved some heavy elements' by next to nothing, and Bi's in Bi₂Se₃ by over half."], "caution": "Some of these results are doubtful; see the notes after them.", "structure": {"cell": {"a": 3.831, "c": 18.884}, "sites": [["Sc", "3a", 0, 0, 0], ["Hf", "3b", 0, 0, 0.5], ["As", "6c", 0, 0, 0.2495]], "relaxed_in": "r²SCAN", "starting_structure": "a calculated one from the Alexandria database"}, "values": {"sites": {"Sc": {"Vzz_1e21_V_per_m2": 0.38, "asymmetry": 0.0, "isotope": "45Sc", "quadrupole_coupling_size_MHz": 2.04, "highest_NQR_line_MHz": 0.438}, "Hf": {"Vzz_1e21_V_per_m2": -2.86, "asymmetry": 0.0, "isotope": "177Hf", "quadrupole_coupling_size_MHz": 233, "highest_NQR_line_MHz": 49.9}, "As": {"Vzz_1e21_V_per_m2": -0.25, "asymmetry": 0.0, "Vzz_axis": "along c", "isotope": "75As", "quadrupole_coupling_size_MHz": 1.85, "highest_NQR_line_MHz": 0.927}}}, "ground_state": {"method": "r²SCAN", "program": "dft", "energy_above_hull_meV_per_atom": 11, "magnetic_order": "none"}, "notes_on_the_results": {"notes": ["By Löwdin's projections, As's p orbital along the axis of Vzz holds 1.35 electrons, and the two across it 1.34 each on average. These counts move charge from anions to cations, so they compare only between sites with like neighbours, and to about 0.03 electron. In our tests an imbalance of under 0.2 electron followed the gradient poorly.", "At Sc and Hf, a coarser mesh of k-points may change the gradient by up to a quarter, or by 0.04 × 10²¹ V/m² where it is small."]}, "run_times": {"this_property": ["r²SCAN single point with electric field gradients (4 atoms, 13,500 k-points): 19 s on 16 vCPUs (AMD EPYC).", "r²SCAN single point with electric field gradients (4 atoms, 5,324 k-points): 30 s on 4 vCPUs (AMD EPYC).", "r²SCAN single point (4 atoms, 2,916 k-points): 26 s on 4 vCPUs (AMD EPYC).", "Together these used 8.8 vCPU-minutes."]}}